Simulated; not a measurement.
{"material": "amorphous Zn₀.₈Si₀.₂O₀.₈₇N₀.₂₂ on GaN", "family": "amorphous insulators on GaN and silicon carbide", "design": {"channel": "GaN", "host": "Zn", "guest": "Si", "share": 0.2, "nitrogen": 0.2}, "what": "one periodic stack of amorphous Zn₀.₈Si₀.₂O₀.₈₇N₀.₂₂ and GaN(0001), with two interfaces", "formula": "Ga120Zn56H18N136O69Si14", "method": "Quenched from the melt with the learned potential PET-MAD, and partly relaxed in r²SCAN with the channel's inner planes held. The barriers use this stack's line-up, HSE06 edges for the channel, and dielectric-dependent PBE0 edges for the vibrating glass. The channel is two mirrored halves, whose backs are capped with hydrogen and face each other across a gap.", "check_against_measurements": {"summary": "Barriers for holes were compared with 18 photoemission values from three groups, mostly of simple oxides on GaN. A change of insulator within one group's values was 0.63 eV off, against 1.03 eV for predicting no change, but among the metal oxides alone it was hardly better than predicting no change. Barriers for electrons failed the same check (1.6 eV off, no better than no change), and oxynitrides, the interface's own dipole and the other properties are unchecked.", "properties": {"barrier for holes": {"bar": "missed, with an error in a change of 0.63 eV, where 0.5 was allowed and predicting no change gives 1.03", "least_change_taken_as_resolved": "0.65 eV"}}, "failed": {"barrier for electrons": "an error in a change of 1.63 eV, against a bar of 0.50 and 1.60 for predicting no change"}}, "known_limit": "Against 12 measured cases on GaN and SiC, ten of this method's conduction edges were within about 0.8 eV, as often high as low. MgO's was about 3 eV too low, and that of an oxide of Al and Ti 1.5 eV too high. So a change in the barrier for electrons between insulators was no better than predicting none.", "caveats": ["By our own rule, a cell is partly crystallised if its cations' strongest Bragg peak is over half a perfect crystal's. Glassy ones have 0.15 to 0.4 of it, and some lie between.", "The hybrid's gaps of these glasses can miss those of real films by about 2 eV either way. Silica's is 9.9 eV against a measured 8.9 (Afanas'ev and Stesmans, 2000), and MgO's barriers on GaN are 2.3 eV for holes and 0.1 for electrons, against a measured 1.2 and 2.8 (Supardan and colleagues, 2019)."], "against_photoemission": "This very pair wasn't compared. In the check's ZnO on GaN, the barrier for holes is 0.71 eV below one group's measured value. Nitrogen moves the valence edge, and this design may miss by another amount.", "quench_ps": 14.1, "partly_crystallised": false, "strongest_bragg_peak_of_the_cations": 0.234, "barriers_ev": {"electrons": 0.679, "holes": -0.296}, "r2scan_gap_at_one_k_point_ev": 0.342, "largest_force_left_ev_angstrom": 0.048, "structure_from_learned_potential": {"lattice_angstrom": [[9.567, 5.524, 0.0], [-9.567, 5.524, 0.0], [0.0, 0.0, 49.841]], "sites_fractional": [["Ga", 0.0045, 0.5033, 0.5607], ["Ga", 0.1693, 0.8405, 0.5631], ["Ga", 0.0059, 0.0046, 0.5632], ["Ga", 0.1645, 0.3324, 0.5616], ["Ga", 0.3342, 0.6716, 0.563], ["Ga", 0.3391, 0.1739, 0.5653], ["Ga", 0.5006, 0.5008, 0.5561], ["Ga", 0.6724, 0.8358, 0.5657], ["Ga", 0.4983, 0.0025, 0.5627], ["Ga", 0.671, 0.3332, 0.5602], ["Ga", 0.8342, 0.6606, 0.5652], ["Ga", 0.8289, 0.1632, 0.5614], ["N", 0.1696, 0.6728, 0.5495], ["N", 0.3353, 0.0074, 0.5503], ["N", 0.1731, 0.1698, 0.5501], ["N", 0.3332, 0.5016, 0.5501], ["N", 0.5055, 0.837, 0.5516], ["N", 0.5044, 0.3356, 0.5496], ["N", 0.6696, 0.6675, 0.5508], ["N", 0.8363, 0.9992, 0.5504], ["N", 0.664, 0.1655, 0.5483], ["N", 0.8352, 0.5001, 0.5488], ["N", 0.9961, 0.8319, 0.5513], ["N", 0.9979, 0.3317, 0.5497], ["Ga", 0.1672, 0.6682, 0.5106], ["Ga", 0.3336, 0.0011, 0.5111], ["Ga", 0.1678, 0.1663, 0.5109], ["Ga", 0.3318, 0.5004, 0.51], ["Ga", 0.5016, 0.8343, 0.5116], ["Ga", 0.4999, 0.3314, 0.5099], ["Ga", 0.6696, 0.6692, 0.5107], ["Ga", 0.8338, 0.9994, 0.5111], ["Ga", 0.6661, 0.1659, 0.5099], ["Ga", 0.8337, 0.5008, 0.5102], ["Ga", 0.9994, 0.833, 0.5116], ["Ga", 0.9991, 0.3327, 0.5104], ["N", 0.0, 0.5, 0.498], ["N", 0.1667, 0.8333, 0.498], ["N", 0.0, 0.0, 0.498], ["N", 0.1667, 0.3333, 0.498], ["N", 0.3333, 0.6667, 0.498], ["N", 0.3333, 0.1667, 0.498], ["N", 0.5, 0.5, 0.498], ["N", 0.6667, 0.8333, 0.498], ["N", 0.5, 0.0, 0.498], ["N", 0.6667, 0.3333, 0.498], ["N", 0.8333, 0.6667, 0.498], ["N", 0.8333, 0.1667, 0.498], ["Ga", 0.0, 0.5, 0.4587], ["Ga", 0.1667, 0.8333, 0.4587], ["Ga", 0.0, 0.0, 0.4587], ["Ga", 0.1667, 0.3333, 0.4587], ["Ga", 0.3333, 0.6667, 0.4587], ["Ga", 0.3333, 0.1667, 0.4587], ["Ga", 0.5, 0.5, 0.4587], ["Ga", 0.6667, 0.8333, 0.4587], ["Ga", 0.5, 0.0, 0.4587], ["Ga", 0.6667, 0.3333, 0.4587], ["Ga", 0.8333, 0.6667, 0.4587], ["Ga", 0.8333, 0.1667, 0.4587], ["N", 0.1667, 0.6667, 0.4459], ["N", 0.3333, 1.0, 0.4459], ["N", 0.1667, 0.1667, 0.4459], ["N", 0.3333, 0.5, 0.4459], ["N", 0.5, 0.8333, 0.4459], ["N", 0.5, 0.3333, 0.4459], ["N", 0.6667, 0.6667, 0.4459], ["N", 0.8333, 1.0, 0.4459], ["N", 0.6667, 0.1667, 0.4459], ["N", 0.8333, 0.5, 0.4459], ["N", 0.0, 0.8333, 0.4459], ["N", 1.0, 0.3333, 0.4459], ["Ga", 0.1667, 0.6667, 0.4066], ["Ga", 0.3333, 1.0, 0.4066], ["Ga", 0.1667, 0.1667, 0.4066], ["Ga", 0.3333, 0.5, 0.4066], ["Ga", 0.5, 0.8333, 0.4066], ["Ga", 0.5, 0.3333, 0.4066], ["Ga", 0.6667, 0.6667, 0.4066], ["Ga", 0.8333, 1.0, 0.4066], ["Ga", 0.6667, 0.1667, 0.4066], ["Ga", 0.8333, 0.5, 0.4066], ["Ga", 0.0, 0.8333, 0.4066], ["Ga", 1.0, 0.3333, 0.4066], ["N", 0.0, 0.5, 0.3938], ["N", 0.1667, 0.8333, 0.3938], ["N", 0.0, 0.0, 0.3938], ["N", 0.1667, 0.3333, 0.3938], ["N", 0.3333, 0.6667, 0.3938], ["N", 0.3333, 0.1667, 0.3938], ["N", 0.5, 0.5, 0.3938], ["N", 0.6667, 0.8333, 0.3938], ["N", 0.5, 0.0, 0.3938], ["N", 0.6667, 0.3333, 0.3938], ["N", 0.8333, 0.6667, 0.3938], ["N", 0.8333, 0.1667, 0.3938], ["Ga", 0.0, 0.5, 0.3545], ["Ga", 0.1667, 0.8333, 0.3545], ["Ga", 0.0, 0.0, 0.3545], ["Ga", 0.1667, 0.3333, 0.3545], ["Ga", 0.3333, 0.6667, 0.3545], ["Ga", 0.3333, 0.1667, 0.3545], ["Ga", 0.5, 0.5, 0.3545], ["Ga", 0.6667, 0.8333, 0.3545], ["Ga", 0.5, 0.0, 0.3545], ["Ga", 0.6667, 0.3333, 0.3545], ["Ga", 0.8333, 0.6667, 0.3545], ["Ga", 0.8333, 0.1667, 0.3545], ["N", 0.1667, 0.6667, 0.3417], ["N", 0.3333, 1.0, 0.3417], ["N", 0.1667, 0.1667, 0.3417], ["N", 0.3333, 0.5, 0.3417], ["N", 0.5, 0.8333, 0.3417], ["N", 0.5, 0.3333, 0.3417], ["N", 0.6667, 0.6667, 0.3417], ["N", 0.8333, 1.0, 0.3417], ["N", 0.6667, 0.1667, 0.3417], ["N", 0.8333, 0.5, 0.3417], ["N", 0.0, 0.8333, 0.3417], ["N", 1.0, 0.3333, 0.3417], ["H", 0.3333, 1.0, 0.3212], ["H", 0.1667, 0.1667, 0.3212], ["H", 0.3333, 0.5, 0.3212], ["H", 0.5, 0.8333, 0.3212], ["H", 0.6667, 0.6667, 0.3212], ["H", 0.6667, 0.1667, 0.3212], ["H", 0.8333, 0.5, 0.3212], ["H", 0.0, 0.8333, 0.3212], ["H", 1.0, 0.3333, 0.3212], ["Ga", 0.9939, 0.4956, 0.9979], ["Ga", 0.1688, 0.8345, 0.0007], ["Ga", 0.0032, 0.0026, 0.9986], ["Ga", 0.1643, 0.3328, 0.0002], ["Ga", 0.3325, 0.6673, 0.0069], ["Ga", 0.3323, 0.1697, 0.0003], ["Ga", 0.5039, 0.507, 0.998], ["Ga", 0.6678, 0.8381, 0.0011], ["Ga", 0.4984, 0.0034, 0.0023], ["Ga", 0.661, 0.3359, 0.998], ["Ga", 0.835, 0.6697, 0.9991], ["Ga", 0.8276, 0.1647, 0.0014], ["N", 0.1618, 0.6617, 0.0123], ["N", 0.3321, 0.0001, 0.0139], ["N", 0.1644, 0.1686, 0.0134], ["N", 0.3344, 0.5007, 0.0123], ["N", 0.4993, 0.8347, 0.0139], ["N", 0.4996, 0.3407, 0.0128], ["N", 0.6684, 0.6712, 0.012], ["N", 0.8354, 0.0017, 0.0129], ["N", 0.6645, 0.1716, 0.0132], ["N", 0.8326, 0.5012, 0.0116], ["N", 0.0013, 0.8345, 0.0125], ["N", 0.9962, 0.3331, 0.0121], ["Ga", 0.1638, 0.6657, 0.0527], ["Ga", 0.3329, 0.0005, 0.0526], ["Ga", 0.1662, 0.1662, 0.0521], ["Ga", 0.334, 0.4978, 0.0526], ["Ga", 0.5016, 0.8349, 0.0534], ["Ga", 0.5004, 0.3343, 0.0517], ["Ga", 0.667, 0.6665, 0.0517], ["Ga", 0.8349, 0.0006, 0.0522], ["Ga", 0.6669, 0.1687, 0.0523], ["Ga", 0.8329, 0.4998, 0.0513], ["Ga", 0.9996, 0.8338, 0.0518], ["Ga", 0.9997, 0.3337, 0.0518], ["N", 0.0, 0.5, 0.065], ["N", 0.1667, 0.8333, 0.065], ["N", 0.0, 0.0, 0.065], ["N", 0.1667, 0.3333, 0.065], ["N", 0.3333, 0.6667, 0.065], ["N", 0.3333, 0.1667, 0.065], ["N", 0.5, 0.5, 0.065], ["N", 0.6667, 0.8333, 0.065], ["N", 0.5, 0.0, 0.065], ["N", 0.6667, 0.3333, 0.065], ["N", 0.8333, 0.6667, 0.065], ["N", 0.8333, 0.1667, 0.065], ["Ga", 0.0, 0.5, 0.1042], ["Ga", 0.1667, 0.8333, 0.1042], ["Ga", 0.0, 0.0, 0.1042], ["Ga", 0.1667, 0.3333, 0.1042], ["Ga", 0.3333, 0.6667, 0.1042], ["Ga", 0.3333, 0.1667, 0.1042], ["Ga", 0.5, 0.5, 0.1042], ["Ga", 0.6667, 0.8333, 0.1042], ["Ga", 0.5, 0.0, 0.1042], ["Ga", 0.6667, 0.3333, 0.1042], ["Ga", 0.8333, 0.6667, 0.1042], ["Ga", 0.8333, 0.1667, 0.1042], ["N", 0.1667, 0.6667, 0.1171], ["N", 0.3333, 1.0, 0.1171], ["N", 0.1667, 0.1667, 0.1171], ["N", 0.3333, 0.5, 0.1171], ["N", 0.5, 0.8333, 0.1171], ["N", 0.5, 0.3333, 0.1171], ["N", 0.6667, 0.6667, 0.1171], ["N", 0.8333, 1.0, 0.1171], ["N", 0.6667, 0.1667, 0.1171], ["N", 0.8333, 0.5, 0.1171], ["N", 0.0, 0.8333, 0.1171], ["N", 1.0, 0.3333, 0.1171], ["Ga", 0.1667, 0.6667, 0.1563], ["Ga", 0.3333, 1.0, 0.1563], ["Ga", 0.1667, 0.1667, 0.1563], ["Ga", 0.3333, 0.5, 0.1563], ["Ga", 0.5, 0.8333, 0.1563], ["Ga", 0.5, 0.3333, 0.1563], ["Ga", 0.6667, 0.6667, 0.1563], ["Ga", 0.8333, 1.0, 0.1563], ["Ga", 0.6667, 0.1667, 0.1563], ["Ga", 0.8333, 0.5, 0.1563], ["Ga", 0.0, 0.8333, 0.1563], ["Ga", 1.0, 0.3333, 0.1563], ["N", 0.0, 0.5, 0.1692], ["N", 0.1667, 0.8333, 0.1692], ["N", 0.0, 0.0, 0.1692], ["N", 0.1667, 0.3333, 0.1692], ["N", 0.3333, 0.6667, 0.1692], ["N", 0.3333, 0.1667, 0.1692], ["N", 0.5, 0.5, 0.1692], ["N", 0.6667, 0.8333, 0.1692], ["N", 0.5, 0.0, 0.1692], ["N", 0.6667, 0.3333, 0.1692], ["N", 0.8333, 0.6667, 0.1692], ["N", 0.8333, 0.1667, 0.1692], ["Ga", 0.0, 0.5, 0.2084], ["Ga", 0.1667, 0.8333, 0.2084], ["Ga", 0.0, 0.0, 0.2084], ["Ga", 0.1667, 0.3333, 0.2084], ["Ga", 0.3333, 0.6667, 0.2084], ["Ga", 0.3333, 0.1667, 0.2084], ["Ga", 0.5, 0.5, 0.2084], ["Ga", 0.6667, 0.8333, 0.2084], ["Ga", 0.5, 0.0, 0.2084], ["Ga", 0.6667, 0.3333, 0.2084], ["Ga", 0.8333, 0.6667, 0.2084], ["Ga", 0.8333, 0.1667, 0.2084], ["N", 0.1667, 0.6667, 0.2213], ["N", 0.3333, 1.0, 0.2213], ["N", 0.1667, 0.1667, 0.2213], ["N", 0.3333, 0.5, 0.2213], ["N", 0.5, 0.8333, 0.2213], ["N", 0.5, 0.3333, 0.2213], ["N", 0.6667, 0.6667, 0.2213], ["N", 0.8333, 1.0, 0.2213], ["N", 0.6667, 0.1667, 0.2213], ["N", 0.8333, 0.5, 0.2213], ["N", 0.0, 0.8333, 0.2213], ["N", 1.0, 0.3333, 0.2213], ["H", 0.3333, 1.0, 0.2417], ["H", 0.1667, 0.1667, 0.2417], ["H", 0.3333, 0.5, 0.2417], ["H", 0.5, 0.8333, 0.2417], ["H", 0.6667, 0.6667, 0.2417], ["H", 0.6667, 0.1667, 0.2417], ["H", 0.8333, 0.5, 0.2417], ["H", 0.0, 0.8333, 0.2417], ["H", 1.0, 0.3333, 0.2417], ["Zn", 0.9217, 0.3969, 0.7057], ["N", 0.8194, 0.6125, 0.6031], ["O", 0.7053, 0.3199, 0.5987], ["O", 0.8768, 0.0686, 0.8234], ["Zn", 0.0679, 0.9785, 0.8616], ["Zn", 0.6892, 0.7165, 0.9446], ["O", 0.7545, 0.4716, 0.8429], ["O", 0.522, 0.4489, 0.7019], ["O", 0.7845, 0.5228, 0.9073], ["O", 0.9617, 0.2351, 0.7791], ["O", 0.5667, 0.5577, 0.8416], ["N", 0.3617, 0.8262, 0.8728], ["Zn", 0.144, 0.656, 0.9417], ["N", 0.3343, 0.1631, 0.9635], ["O", 0.7959, 0.1431, 0.9638], ["Zn", 0.1507, 0.2723, 0.6739], ["O", 0.6773, 0.0546, 0.7028], ["N", 0.9283, 0.7923, 0.8602], ["Zn", 0.2736, 0.3364, 0.8526], ["Zn", 0.6615, 0.6305, 0.6172], ["O", 0.5495, 0.1995, 0.8794], ["Zn", 0.3475, 0.0098, 0.9495], ["Zn", 0.1321, 0.6586, 0.7881], ["O", 0.4983, 0.2972, 0.8235], ["Zn", 0.5119, 0.9994, 0.8937], ["O", 0.9539, 0.1531, 0.634], ["Zn", 0.9914, 0.7763, 0.6227], ["N", 0.4747, 0.492, 0.6298], ["O", 0.3811, 0.7444, 0.6813], ["O", 0.5127, 0.9954, 0.965], ["Si", 0.6904, 0.5172, 0.7083], ["Zn", 0.0865, 0.0422, 0.7164], ["O", 0.1671, 0.0981, 0.797], ["O", 0.7485, 0.6554, 0.6875], ["Zn", 0.3419, 0.3941, 0.7217], ["O", 0.2115, 0.3831, 0.8174], ["Zn", 0.6462, 0.2491, 0.7289], ["Zn", 0.6727, 0.3244, 0.6636], ["O", 0.6942, 0.1566, 0.8281], ["N", 0.2324, 0.1458, 0.8611], ["N", 0.2425, 0.4673, 0.8728], ["O", 0.1736, 0.8692, 0.599], ["Zn", 0.8818, 0.2663, 0.6485], ["O", 0.719, 0.5579, 0.74], ["Si", 0.6531, 0.0019, 0.9523], ["O", 0.4852, 0.281, 0.6528], ["Zn", 0.0214, 0.8429, 0.9474], ["Si", 0.9564, 0.3703, 0.7676], ["O", 0.0604, 0.754, 0.916], ["O", 0.5129, 0.5395, 0.9603], ["Zn", 0.1603, 0.3239, 0.8995], ["Zn", 0.4766, 0.3352, 0.9468], ["Si", 0.0974, 0.1902, 0.618], ["O", 0.7635, 0.0483, 0.871], ["Zn", 0.8395, 0.5851, 0.7732], ["O", 0.8725, 0.4258, 0.7867], ["O", 0.3506, 0.0147, 0.9112], ["Zn", 0.8259, 0.3639, 0.8224], ["O", 0.6738, 0.8106, 0.8221], ["Zn", 0.8437, 0.0699, 0.7579], ["Zn", 0.3159, 0.5133, 0.62], ["O", 0.882, 0.9285, 0.7823], ["O", 0.4992, 0.0427, 0.5997], ["O", 0.808, 0.9318, 0.6816], ["Zn", 0.305, 0.949, 0.6282], ["Si", 0.3937, 0.3058, 0.6297], ["O", 0.9826, 0.4819, 0.9592], ["Zn", 0.1278, 0.4706, 0.8436], ["Zn", 0.5268, 0.1393, 0.8435], ["O", 0.7683, 0.1189, 0.5965], ["O", 0.0334, 0.044, 0.5999], ["O", 0.1839, 0.8245, 0.9638], ["Zn", 0.5504, 0.4376, 0.7643], ["Zn", 0.2932, 0.1165, 0.8265], ["Zn", 0.2803, 0.2137, 0.7668], ["O", 0.659, 0.8634, 0.9638], ["O", 0.6776, 0.9713, 0.7819], ["O", 0.2286, 0.0442, 0.7458], ["N", 0.7384, 0.3956, 0.6999], ["Si", 0.8442, 0.4738, 0.6118], ["O", 0.3897, 0.009, 0.8177], ["Zn", 0.1792, 0.6657, 0.6209], ["Zn", 0.3206, 0.6477, 0.8889], ["Zn", 0.69, 0.3809, 0.8841], ["O", 0.0164, 0.0012, 0.9616], ["Zn", 0.4784, 0.5064, 0.6692], ["Zn", 0.3497, 0.1793, 0.895], ["O", 0.9347, 0.3089, 0.8463], ["Si", 0.6188, 0.4602, 0.8254], ["Si", 0.3363, 0.9887, 0.7351], ["Si", 0.6554, 0.1503, 0.611], ["O", 0.7902, 0.8202, 0.913], ["Zn", 0.173, 0.8531, 0.6806], ["O", 0.698, 0.8118, 0.6015], ["O", 0.4141, 0.961, 0.7601], ["Si", 0.8283, 0.0688, 0.6985], ["O", 0.6463, 0.0023, 0.9203], ["Zn", 0.475, 0.8547, 0.7807], ["N", 0.8522, 0.4292, 0.6438], ["N", 0.0292, 0.7391, 0.7698], ["Zn", 0.3295, 0.4788, 0.9403], ["Zn", 0.0006, 0.5768, 0.6628], ["O", 0.9924, 0.5068, 0.5975], ["Si", 0.865, 0.8186, 0.6794], ["O", 0.1576, 0.3301, 0.5985], ["O", 0.9189, 0.0671, 0.7247], ["N", 0.3608, 0.4064, 0.7598], ["O", 0.1168, 0.5009, 0.766], ["O", 0.2801, 0.6147, 0.9278], ["N", 0.3206, 0.3095, 0.9189], ["O", 0.1013, 0.5523, 0.6937], ["N", 0.0103, 0.8612, 0.6985], ["Si", 0.2517, 0.5893, 0.6791], ["Zn", 0.4783, 0.6469, 0.8213], ["O", 0.9896, 0.195, 0.9163], ["Zn", 0.2226, 0.8359, 0.8945], ["O", 0.8658, 0.3114, 0.7402], ["O", 0.6526, 0.3562, 0.9614], ["Zn", 0.8257, 0.0128, 0.9055], ["Zn", 0.0418, 0.7774, 0.7317], ["O", 0.8393, 0.68, 0.9615], ["Zn", 0.2797, 0.4936, 0.7826], ["O", 0.1586, 0.3393, 0.9632], ["Zn", 0.9718, 0.6662, 0.8439], ["Zn", 0.0677, 0.2021, 0.8062], ["Zn", 0.4882, 0.1214, 0.787], ["N", 0.224, 0.232, 0.641], ["O", 0.8739, 0.8218, 0.6461], ["O", 0.097, 0.6226, 0.8285], ["O", 0.4536, 0.1001, 0.7139], ["O", 0.3868, 0.2374, 0.6004], ["O", 0.9396, 0.226, 0.6846], ["O", 0.2957, 0.4722, 0.6891], ["N", 0.117, 0.7536, 0.6466], ["Zn", 0.3289, 0.794, 0.8346], ["Zn", 0.8172, 0.5008, 0.9446], ["O", 0.318, 0.6609, 0.599], ["O", 0.2387, 0.8475, 0.7183], ["O", 0.5599, 0.2636, 0.7621], ["Si", 0.7733, 0.9376, 0.8026], ["Zn", 0.8801, 0.7204, 0.8984], ["Zn", 0.176, 0.1722, 0.9463], ["Zn", 0.7464, 0.7431, 0.8492], ["Zn", 0.8376, 0.9553, 0.6239], ["Si", 0.8149, 0.1431, 0.8452], ["O", 0.6675, 0.1506, 0.6429], ["O", 0.6744, 0.532, 0.7962], ["O", 0.3603, 0.9984, 0.6645], ["O", 0.2012, 0.5329, 0.6479], ["Zn", 0.3698, 0.161, 0.6835], ["N", 0.3588, 0.6962, 0.8019], ["Zn", 0.0513, 0.9111, 0.7824], ["Zn", 0.4853, 0.9474, 0.6869], ["Zn", 0.9761, 0.2969, 0.9465], ["O", 0.2374, 0.208, 0.7008]]}, "structure_after_r2scan": {"lattice_angstrom": [[9.567, 5.524, 0.0], [-9.567, 5.524, 0.0], [0.0, 0.0, 49.841]], "sites_fractional": [["Ga", 0.0037, 0.5008, 0.5611], ["Ga", 0.1686, 0.8394, 0.5636], ["Ga", 0.0054, 0.0025, 0.5634], ["Ga", 0.1642, 0.3301, 0.562], ["Ga", 0.3335, 0.6692, 0.5637], ["Ga", 0.3394, 0.1719, 0.5655], ["Ga", 0.5004, 0.4984, 0.5572], ["Ga", 0.6726, 0.834, 0.5663], ["Ga", 0.4982, 0.0006, 0.5629], ["Ga", 0.6707, 0.3307, 0.5606], ["Ga", 0.8331, 0.6578, 0.5654], ["Ga", 0.829, 0.1613, 0.5618], ["N", 0.169, 0.6712, 0.5499], ["N", 0.3354, 0.0057, 0.5503], ["N", 0.1731, 0.1679, 0.5501], ["N", 0.3329, 0.4995, 0.5503], ["N", 0.5048, 0.8347, 0.5518], ["N", 0.5051, 0.334, 0.5495], ["N", 0.669, 0.6657, 0.551], ["N", 0.836, 0.9977, 0.5504], ["N", 0.6643, 0.1637, 0.5484], ["N", 0.8348, 0.4976, 0.5489], ["N", 0.9954, 0.83, 0.5512], ["N", 0.998, 0.33, 0.5497], ["Ga", 0.1672, 0.6682, 0.511], ["Ga", 0.3336, 0.0011, 0.5113], ["Ga", 0.1678, 0.1662, 0.5112], ["Ga", 0.332, 0.5002, 0.5104], ["Ga", 0.5016, 0.8341, 0.5119], ["Ga", 0.5001, 0.3315, 0.5101], ["Ga", 0.6693, 0.6688, 0.5111], ["Ga", 0.8337, 0.9992, 0.5114], ["Ga", 0.6661, 0.1658, 0.5101], ["Ga", 0.8336, 0.5004, 0.5104], ["Ga", 0.9992, 0.8327, 0.5118], ["Ga", 0.9991, 0.3325, 0.5107], ["N", 0.0, 0.5, 0.498], ["N", 0.1667, 0.8333, 0.498], ["N", 0.0, 0.0, 0.498], ["N", 0.1667, 0.3333, 0.498], ["N", 0.3333, 0.6667, 0.498], ["N", 0.3333, 0.1667, 0.498], ["N", 0.5, 0.5, 0.498], ["N", 0.6667, 0.8333, 0.498], ["N", 0.5, 0.0, 0.498], ["N", 0.6667, 0.3333, 0.498], ["N", 0.8333, 0.6667, 0.498], ["N", 0.8333, 0.1667, 0.498], ["Ga", 0.0, 0.5, 0.4587], ["Ga", 0.1667, 0.8333, 0.4587], ["Ga", 0.0, 0.0, 0.4587], ["Ga", 0.1667, 0.3333, 0.4587], ["Ga", 0.3333, 0.6667, 0.4587], ["Ga", 0.3333, 0.1667, 0.4587], ["Ga", 0.5, 0.5, 0.4587], ["Ga", 0.6667, 0.8333, 0.4587], ["Ga", 0.5, 0.0, 0.4587], ["Ga", 0.6667, 0.3333, 0.4587], ["Ga", 0.8333, 0.6667, 0.4587], ["Ga", 0.8333, 0.1667, 0.4587], ["N", 0.1667, 0.6667, 0.4459], ["N", 0.3333, 1.0, 0.4459], ["N", 0.1667, 0.1667, 0.4459], ["N", 0.3333, 0.5, 0.4459], ["N", 0.5, 0.8333, 0.4459], ["N", 0.5, 0.3333, 0.4459], ["N", 0.6667, 0.6667, 0.4459], ["N", 0.8333, 1.0, 0.4459], ["N", 0.6667, 0.1667, 0.4459], ["N", 0.8333, 0.5, 0.4459], ["N", 0.0, 0.8333, 0.4459], ["N", 1.0, 0.3333, 0.4459], ["Ga", 0.1667, 0.6667, 0.4066], ["Ga", 0.3333, 1.0, 0.4066], ["Ga", 0.1667, 0.1667, 0.4066], ["Ga", 0.3333, 0.5, 0.4066], ["Ga", 0.5, 0.8333, 0.4066], ["Ga", 0.5, 0.3333, 0.4066], ["Ga", 0.6667, 0.6667, 0.4066], ["Ga", 0.8333, 1.0, 0.4066], ["Ga", 0.6667, 0.1667, 0.4066], ["Ga", 0.8333, 0.5, 0.4066], ["Ga", 0.0, 0.8333, 0.4066], ["Ga", 1.0, 0.3333, 0.4066], ["N", 0.0, 0.5, 0.3938], ["N", 0.1667, 0.8333, 0.3938], ["N", 0.0, 0.0, 0.3938], ["N", 0.1667, 0.3333, 0.3938], ["N", 0.3333, 0.6667, 0.3938], ["N", 0.3333, 0.1667, 0.3938], ["N", 0.5, 0.5, 0.3938], ["N", 0.6667, 0.8333, 0.3938], ["N", 0.5, 0.0, 0.3938], ["N", 0.6667, 0.3333, 0.3938], ["N", 0.8333, 0.6667, 0.3938], ["N", 0.8333, 0.1667, 0.3938], ["Ga", 0.0, 0.5, 0.3545], ["Ga", 0.1667, 0.8333, 0.3545], ["Ga", 0.0, 0.0, 0.3545], ["Ga", 0.1667, 0.3333, 0.3545], ["Ga", 0.3333, 0.6667, 0.3545], ["Ga", 0.3333, 0.1667, 0.3545], ["Ga", 0.5, 0.5, 0.3545], ["Ga", 0.6667, 0.8333, 0.3545], ["Ga", 0.5, 0.0, 0.3545], ["Ga", 0.6667, 0.3333, 0.3545], ["Ga", 0.8333, 0.6667, 0.3545], ["Ga", 0.8333, 0.1667, 0.3545], ["N", 0.1667, 0.6667, 0.3417], ["N", 0.3333, 1.0, 0.3417], ["N", 0.1667, 0.1667, 0.3417], ["N", 0.3333, 0.5, 0.3417], ["N", 0.5, 0.8333, 0.3417], ["N", 0.5, 0.3333, 0.3417], ["N", 0.6667, 0.6667, 0.3417], ["N", 0.8333, 1.0, 0.3417], ["N", 0.6667, 0.1667, 0.3417], ["N", 0.8333, 0.5, 0.3417], ["N", 0.0, 0.8333, 0.3417], ["N", 1.0, 0.3333, 0.3417], ["H", 0.3333, 1.0, 0.3212], ["H", 0.1667, 0.1667, 0.3212], ["H", 0.3333, 0.5, 0.3212], ["H", 0.5, 0.8333, 0.3212], ["H", 0.6667, 0.6667, 0.3212], ["H", 0.6667, 0.1667, 0.3212], ["H", 0.8333, 0.5, 0.3212], ["H", 0.0, 0.8333, 0.3212], ["H", 1.0, 0.3333, 0.3212], ["Ga", 0.9932, 0.4944, 0.9975], ["Ga", 0.1675, 0.8335, 0.0002], ["Ga", 0.0038, 0.0021, 0.9984], ["Ga", 0.1641, 0.3319, 0.9999], ["Ga", 0.3324, 0.6669, 0.0061], ["Ga", 0.3327, 0.1682, 0.0003], ["Ga", 0.5033, 0.5061, 0.9975], ["Ga", 0.6678, 0.8374, 0.0008], ["Ga", 0.4976, 0.0027, 0.0018], ["Ga", 0.6599, 0.3351, 0.9978], ["Ga", 0.8348, 0.6686, 0.9991], ["Ga", 0.827, 0.1638, 0.001], ["N", 0.1615, 0.6608, 0.0122], ["N", 0.3315, 0.9976, 0.0141], ["N", 0.1644, 0.168, 0.0135], ["N", 0.3341, 0.5003, 0.0124], ["N", 0.4992, 0.8342, 0.0138], ["N", 0.4998, 0.3407, 0.0129], ["N", 0.6681, 0.6706, 0.0121], ["N", 0.8354, 0.0013, 0.0129], ["N", 0.6639, 0.1707, 0.0131], ["N", 0.8322, 0.5001, 0.0117], ["N", 0.0009, 0.8339, 0.0126], ["N", 0.9955, 0.332, 0.0121], ["Ga", 0.1638, 0.6657, 0.0523], ["Ga", 0.3329, 0.0, 0.0524], ["Ga", 0.1661, 0.1662, 0.0519], ["Ga", 0.334, 0.4979, 0.0522], ["Ga", 0.5013, 0.8348, 0.0531], ["Ga", 0.5005, 0.3345, 0.0515], ["Ga", 0.6669, 0.6665, 0.0515], ["Ga", 0.835, 0.0006, 0.0519], ["Ga", 0.6667, 0.1686, 0.052], ["Ga", 0.8328, 0.4997, 0.0511], ["Ga", 0.9997, 0.8338, 0.0516], ["Ga", 0.9994, 0.3335, 0.0515], ["N", 0.0, 0.5, 0.065], ["N", 0.1667, 0.8333, 0.065], ["N", 0.0, 0.0, 0.065], ["N", 0.1667, 0.3333, 0.065], ["N", 0.3333, 0.6667, 0.065], ["N", 0.3333, 0.1667, 0.065], ["N", 0.5, 0.5, 0.065], ["N", 0.6667, 0.8333, 0.065], ["N", 0.5, 0.0, 0.065], ["N", 0.6667, 0.3333, 0.065], ["N", 0.8333, 0.6667, 0.065], ["N", 0.8333, 0.1667, 0.065], ["Ga", 0.0, 0.5, 0.1042], ["Ga", 0.1667, 0.8333, 0.1042], ["Ga", 0.0, 0.0, 0.1042], ["Ga", 0.1667, 0.3333, 0.1042], ["Ga", 0.3333, 0.6667, 0.1042], ["Ga", 0.3333, 0.1667, 0.1042], ["Ga", 0.5, 0.5, 0.1042], ["Ga", 0.6667, 0.8333, 0.1042], ["Ga", 0.5, 0.0, 0.1042], ["Ga", 0.6667, 0.3333, 0.1042], ["Ga", 0.8333, 0.6667, 0.1042], ["Ga", 0.8333, 0.1667, 0.1042], ["N", 0.1667, 0.6667, 0.1171], ["N", 0.3333, 1.0, 0.1171], ["N", 0.1667, 0.1667, 0.1171], ["N", 0.3333, 0.5, 0.1171], ["N", 0.5, 0.8333, 0.1171], ["N", 0.5, 0.3333, 0.1171], ["N", 0.6667, 0.6667, 0.1171], ["N", 0.8333, 1.0, 0.1171], ["N", 0.6667, 0.1667, 0.1171], ["N", 0.8333, 0.5, 0.1171], ["N", 0.0, 0.8333, 0.1171], ["N", 1.0, 0.3333, 0.1171], ["Ga", 0.1667, 0.6667, 0.1563], ["Ga", 0.3333, 1.0, 0.1563], ["Ga", 0.1667, 0.1667, 0.1563], ["Ga", 0.3333, 0.5, 0.1563], ["Ga", 0.5, 0.8333, 0.1563], ["Ga", 0.5, 0.3333, 0.1563], ["Ga", 0.6667, 0.6667, 0.1563], ["Ga", 0.8333, 1.0, 0.1563], ["Ga", 0.6667, 0.1667, 0.1563], ["Ga", 0.8333, 0.5, 0.1563], ["Ga", 0.0, 0.8333, 0.1563], ["Ga", 1.0, 0.3333, 0.1563], ["N", 0.0, 0.5, 0.1692], ["N", 0.1667, 0.8333, 0.1692], ["N", 0.0, 0.0, 0.1692], ["N", 0.1667, 0.3333, 0.1692], ["N", 0.3333, 0.6667, 0.1692], ["N", 0.3333, 0.1667, 0.1692], ["N", 0.5, 0.5, 0.1692], ["N", 0.6667, 0.8333, 0.1692], ["N", 0.5, 0.0, 0.1692], ["N", 0.6667, 0.3333, 0.1692], ["N", 0.8333, 0.6667, 0.1692], ["N", 0.8333, 0.1667, 0.1692], ["Ga", 0.0, 0.5, 0.2084], ["Ga", 0.1667, 0.8333, 0.2084], ["Ga", 0.0, 0.0, 0.2084], ["Ga", 0.1667, 0.3333, 0.2084], ["Ga", 0.3333, 0.6667, 0.2084], ["Ga", 0.3333, 0.1667, 0.2084], ["Ga", 0.5, 0.5, 0.2084], ["Ga", 0.6667, 0.8333, 0.2084], ["Ga", 0.5, 0.0, 0.2084], ["Ga", 0.6667, 0.3333, 0.2084], ["Ga", 0.8333, 0.6667, 0.2084], ["Ga", 0.8333, 0.1667, 0.2084], ["N", 0.1667, 0.6667, 0.2213], ["N", 0.3333, 1.0, 0.2213], ["N", 0.1667, 0.1667, 0.2213], ["N", 0.3333, 0.5, 0.2213], ["N", 0.5, 0.8333, 0.2213], ["N", 0.5, 0.3333, 0.2213], ["N", 0.6667, 0.6667, 0.2213], ["N", 0.8333, 1.0, 0.2213], ["N", 0.6667, 0.1667, 0.2213], ["N", 0.8333, 0.5, 0.2213], ["N", 0.0, 0.8333, 0.2213], ["N", 1.0, 0.3333, 0.2213], ["H", 0.3333, 1.0, 0.2417], ["H", 0.1667, 0.1667, 0.2417], ["H", 0.3333, 0.5, 0.2417], ["H", 0.5, 0.8333, 0.2417], ["H", 0.6667, 0.6667, 0.2417], ["H", 0.6667, 0.1667, 0.2417], ["H", 0.8333, 0.5, 0.2417], ["H", 0.0, 0.8333, 0.2417], ["H", 1.0, 0.3333, 0.2417], ["Zn", 0.9121, 0.3806, 0.706], ["N", 0.8176, 0.6062, 0.6028], ["O", 0.7034, 0.3149, 0.5988], ["O", 0.8697, 0.0553, 0.8225], ["Zn", 0.0543, 0.9719, 0.8606], ["Zn", 0.6871, 0.7114, 0.9447], ["O", 0.7393, 0.4554, 0.8433], ["O", 0.5179, 0.4417, 0.7026], ["O", 0.7731, 0.5147, 0.9071], ["O", 0.9533, 0.2215, 0.7785], ["O", 0.5519, 0.5414, 0.8402], ["N", 0.3593, 0.8241, 0.8725], ["Zn", 0.1399, 0.6544, 0.9408], ["N", 0.3356, 0.1615, 0.9641], ["O", 0.7942, 0.1408, 0.9637], ["Zn", 0.1466, 0.261, 0.6739], ["O", 0.6693, 0.0309, 0.7018], ["N", 0.9169, 0.7826, 0.8593], ["Zn", 0.266, 0.3302, 0.8516], ["Zn", 0.6652, 0.6294, 0.6188], ["O", 0.5423, 0.1905, 0.88], ["Zn", 0.3406, 0.0059, 0.9493], ["Zn", 0.1404, 0.6551, 0.7875], ["O", 0.4895, 0.2811, 0.8225], ["Zn", 0.5042, 0.9939, 0.8946], ["O", 0.955, 0.1486, 0.6351], ["Zn", 0.9926, 0.7704, 0.6219], ["N", 0.4768, 0.4882, 0.6309], ["O", 0.3721, 0.7297, 0.6808], ["O", 0.5111, 0.9925, 0.9648], ["Si", 0.6868, 0.5104, 0.7085], ["Zn", 0.0822, 0.029, 0.7161], ["O", 0.1663, 0.0903, 0.7963], ["O", 0.743, 0.6475, 0.6875], ["Zn", 0.3341, 0.3809, 0.7219], ["O", 0.2022, 0.3733, 0.8168], ["Zn", 0.6357, 0.2495, 0.7307], ["Zn", 0.6686, 0.3169, 0.6639], ["O", 0.6848, 0.1402, 0.829], ["N", 0.2213, 0.1387, 0.8612], ["N", 0.2376, 0.4636, 0.8718], ["O", 0.1709, 0.8761, 0.5989], ["Zn", 0.8804, 0.262, 0.6488], ["O", 0.7172, 0.5523, 0.7402], ["Si", 0.6517, 0.9995, 0.952], ["O", 0.4819, 0.2708, 0.6528], ["Zn", 0.0124, 0.841, 0.9456], ["Si", 0.9442, 0.3559, 0.7678], ["O", 0.0539, 0.7471, 0.9155], ["O", 0.5115, 0.5402, 0.9603], ["Zn", 0.1599, 0.3189, 0.8987], ["Zn", 0.4743, 0.3305, 0.9456], ["Si", 0.0964, 0.1862, 0.6181], ["O", 0.7686, 0.0361, 0.8707], ["Zn", 0.839, 0.5756, 0.7739], ["O", 0.8584, 0.4075, 0.7871], ["O", 0.3405, 0.0081, 0.9112], ["Zn", 0.8146, 0.3512, 0.8231], ["O", 0.6617, 0.7963, 0.8203], ["Zn", 0.8343, 0.0588, 0.7566], ["Zn", 0.3186, 0.508, 0.6205], ["O", 0.8766, 0.9146, 0.7818], ["O", 0.5, 0.038, 0.5996], ["O", 0.8144, 0.9268, 0.6797], ["Zn", 0.2943, 0.9298, 0.6295], ["Si", 0.3949, 0.3019, 0.6299], ["O", 0.9803, 0.479, 0.9592], ["Zn", 0.1188, 0.4614, 0.8429], ["Zn", 0.5174, 0.1219, 0.8446], ["O", 0.771, 0.1184, 0.5968], ["O", 0.0284, 0.0404, 0.5999], ["O", 0.178, 0.8205, 0.9635], ["Zn", 0.5476, 0.4439, 0.7642], ["Zn", 0.2857, 0.1079, 0.827], ["Zn", 0.292, 0.2053, 0.7663], ["O", 0.6582, 0.8617, 0.9638], ["O", 0.672, 0.9605, 0.7808], ["O", 0.2224, 0.0316, 0.7453], ["N", 0.7338, 0.388, 0.7004], ["Si", 0.8414, 0.468, 0.6121], ["O", 0.3797, 0.9963, 0.8187], ["Zn", 0.1697, 0.6439, 0.6219], ["Zn", 0.3132, 0.6422, 0.8881], ["Zn", 0.6826, 0.3752, 0.8828], ["O", 0.0171, 0.0008, 0.9617], ["Zn", 0.4728, 0.4995, 0.6702], ["Zn", 0.343, 0.175, 0.8948], ["O", 0.9273, 0.2969, 0.8459], ["Si", 0.6078, 0.4447, 0.8248], ["Si", 0.3341, 0.9802, 0.7352], ["Si", 0.6549, 0.1455, 0.6112], ["O", 0.8042, 0.8225, 0.9154], ["Zn", 0.1733, 0.843, 0.6809], ["O", 0.6979, 0.8096, 0.602], ["O", 0.4117, 0.9564, 0.7607], ["Si", 0.8239, 0.0561, 0.6977], ["O", 0.6448, 0.999, 0.9201], ["Zn", 0.47, 0.845, 0.7801], ["N", 0.8482, 0.4242, 0.6441], ["N", 0.0282, 0.7285, 0.7703], ["Zn", 0.3287, 0.4765, 0.9385], ["Zn", 0.9914, 0.5734, 0.6641], ["O", 0.9892, 0.4985, 0.5978], ["Si", 0.8639, 0.8074, 0.6788], ["O", 0.155, 0.3261, 0.5988], ["O", 0.9128, 0.0529, 0.724], ["N", 0.3547, 0.3985, 0.7598], ["O", 0.1035, 0.4867, 0.7656], ["O", 0.2776, 0.6135, 0.9277], ["N", 0.3205, 0.3093, 0.9185], ["O", 0.0921, 0.539, 0.6936], ["N", 0.0074, 0.8464, 0.6982], ["Si", 0.2423, 0.5744, 0.6791], ["Zn", 0.4623, 0.6315, 0.8203], ["O", 0.9878, 0.1931, 0.916], ["Zn", 0.2164, 0.8309, 0.8936], ["O", 0.8495, 0.2951, 0.7406], ["O", 0.6511, 0.3556, 0.9616], ["Zn", 0.8271, 0.0087, 0.9056], ["Zn", 0.0411, 0.7661, 0.7321], ["O", 0.8379, 0.6766, 0.9619], ["Zn", 0.2671, 0.4792, 0.7815], ["O", 0.1581, 0.3381, 0.9633], ["Zn", 0.9793, 0.6727, 0.8431], ["Zn", 0.0646, 0.1905, 0.8045], ["Zn", 0.4806, 0.1138, 0.7882], ["N", 0.2244, 0.226, 0.6406], ["O", 0.8673, 0.8051, 0.6453], ["O", 0.0931, 0.6167, 0.8286], ["O", 0.4519, 0.0934, 0.7143], ["O", 0.3917, 0.2425, 0.5997], ["O", 0.9322, 0.217, 0.685], ["O", 0.2878, 0.4595, 0.6895], ["N", 0.1165, 0.7452, 0.6461], ["Zn", 0.3245, 0.7903, 0.8341], ["Zn", 0.8145, 0.4978, 0.944], ["O", 0.3143, 0.6527, 0.5995], ["O", 0.2395, 0.837, 0.7186], ["O", 0.5327, 0.2533, 0.7625], ["Si", 0.7668, 0.9252, 0.8015], ["Zn", 0.8721, 0.7105, 0.8972], ["Zn", 0.1796, 0.1725, 0.9463], ["Zn", 0.7374, 0.725, 0.8456], ["Zn", 0.837, 0.9499, 0.6251], ["Si", 0.8107, 0.1299, 0.8447], ["O", 0.6675, 0.1449, 0.643], ["O", 0.6715, 0.5214, 0.7963], ["O", 0.3598, 0.9876, 0.665], ["O", 0.1937, 0.5152, 0.648], ["Zn", 0.3688, 0.1516, 0.6837], ["N", 0.3464, 0.6873, 0.8011], ["Zn", 0.0503, 0.9034, 0.7815], ["Zn", 0.4809, 0.9334, 0.6867], ["Zn", 0.9769, 0.2956, 0.9458], ["O", 0.233, 0.196, 0.7005]]}, "definitions": "The barrier for holes is the channel's valence edge less the insulator's, and that for electrons is the insulator's conduction edge less the channel's. By our own rule, the glass's valence edge passes over one filled level for every 20 anions, which in oxides usually puts it 0.2 to 0.7 eV under the highest, and with nitrogen can put it further. Its conduction edge passes over up to as many empty levels that are spread over fewer than ten atoms.", "run_times": ["r²SCAN and HSE06 on the channel's crystal (4 atoms): 11 s on 16 vCPUs (Intel Xeon).", "melt, quench and vibrations of the glass with PET-MAD, 6 runs (136 atoms): 2,108 to 3,114 s each on 4 vCPUs (AMD EPYC, Intel Xeon).", "r²SCAN relaxation of the glass in the DFT code, 6 runs (136 atoms): 397 to 1,046 s each on 16 vCPUs (AMD EPYC, Intel Xeon).", "levels of the glass in the DFT code, once with HSE06 and twice with dielectric-dependent PBE0, 6 runs (136 atoms): 532 to 1,501 s each on 16 vCPUs (AMD EPYC, Intel Xeon).", "melt and quench of the insulator on the channel with PET-MAD, 10 runs (323 atoms): 772 to 1,917 s each on 16 vCPUs (AMD EPYC, Intel Xeon).", "r²SCAN relaxation of the stack in the DFT code, 10 runs (413 atoms): 379 to 1,086 s each on 16 vCPUs (AMD EPYC, Intel Xeon)."]}